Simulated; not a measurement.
{"formula": "Rh2GeAs", "space_group": "Pmc2_1", "property": "optical response and colour of a metal", "method": {"name": "r²SCAN", "program": "dft", "known_error": "In our tests on 21 metals, its reflectance near 633 nm missed the measured one by 4 percentage points in the median, but by 19 to 28 in copper, TiN and AuAl₂, and in an earlier test by 38 in VN."}, "notes": ["The spectrum is that of independent particles, without local fields or spin–orbit coupling. The free electrons' damping isn't calculated, but taken as 0.1 eV. The transitions between bands are smeared by 0.1 eV, and their lifetimes, which would smooth peaks and dips, are left out.", "A reflectance is a flat surface's at normal incidence, and the colour is that of its mirror reflection in daylight. They and ε are means over polarisations. The film is free-standing and has that mean ε, and the sunlight is AM1.5G. The sphere is far smaller than the wavelength, and a value for a range is a mean over photon energy.", "The lowest plasmon is taken as the first energy at which ε₁ rises through zero with an ε₂ under 2, or under 5 if that zero is sharp. The strongest peak of energy loss can lie far higher. Over 8 eV ε₁ often grazes zero, so the plasmon can be many eV wide, and another zero could have counted. Its energy hasn't been tested against measurement."], "values": {"unscreened_plasma_energy_of_free_electrons_eV": 3.61, "least_unscreened_plasma_energy_over_polarisations_eV": 2.71, "polarisation_of_plasmon_and_onset": "along a", "lowest_plasmon_eV": 21.16, "interband_onset_eV": null, "reflectance_percent": {"450 nm": 48, "550 nm": 53, "633 nm": 50, "650 nm": 50}, "permittivity_at_633_nm": {"ε1": 14, "ε2": 22}, "interband_ε2": {"0.5 eV": 3.6, "0.75 eV": 7.9, "1 eV": 13, "1.25 eV": 20, "1.5 eV": 22, "2 eV": 22, "3 eV": 17, "5 eV": 12}, "colour_CIELAB": {"L*": 77, "a*": -2, "b*": 4, "C*": 4}, "sunlight_absorbed_by_an_opaque_piece_percent": 50, "daylight_through_a_10_nm_film_percent": 20, "width_of_hyperbolic_range_eV": 0.05, "absorption_of_a_small_sphere_in_water_um2_per_um3": {"400 to 700 nm": 11, "700 to 1350 nm": 3.1}, "mean_interband_ε2_from_800_to_2500_nm": 14}, "structure": {"cell": {"a": 3.578, "b": 6.174, "c": 5.553}, "sites": [["Rh", "2a", 0, 0.0481, 0.0008], ["Rh", "2b", 0.5, 0.4507, 0], ["Ge", "2a", 0, 0.3349, 0.3045], ["As", "2b", 0.5, 0.1715, 0.6893]], "relaxed_in": "r²SCAN", "starting_structure": "a calculated one from the Open Quantum Materials Database"}, "ground_state": {"method": "r²SCAN", "program": "dft", "energy_above_hull_meV_per_atom": 0, "magnetic_order": "none"}, "notes_on_the_results": {"notes": ["The free electrons' plasma energy is 3.61 eV (4.7 along a, 3.1 along b and 2.7 along c). The plasmon is given for light polarised along a, where the crystal conducts best. That polarisation's ε₁ first rises through zero at 0.80 eV, but with an ε₂ of 13 that is too damped to count as a plasmon. The lowest zero that is sharp, or has little loss, is the plasmon at 21.16 eV.", "Up to 8 eV, the mean ε₂ of the transitions between bands has local peaks of 22 at 1.4 eV and 23 at 2.1 eV. For light polarised along a, the ε₂ of the transitions between bands is already over 1 at 0.3 eV, the lowest energy that is looked at, so no onset is given. A clear window, in which it stays under 1 just above the plasmon, is looked for only where the plasmon lies under 5 eV.", "At 633 nm, by axis, ε is 7.1 + 19i along a, 14 + 32i along b and 19 + 14i along c. Depending on the polarisation, it reflects 49% along a, 57% along b and 46% along c, a contrast of 11 points.", "The absorption of a small sphere of it in water has no strong, clear peak between 0.5 and 5 eV, but rises to 38 μm² per μm³ by 5 eV. The sphere's plasmon needs ε₁ near −3.5 and a small ε₂.", "From 0.62 eV to 0.67 eV the crystal is hyperbolic: ε₁ is negative for one polarisation and positive for another, and in both larger in size than ε₂. The loss matters least at 0.64 eV, where ε is −20 + 15i along a, 13 + 12i along b and 6.4 + 5.0i along c. Its lower end is set by the positive ε₁, and just beyond it ε is 4.5 + 5.1i along c. Its upper end is set by the negative ε₁, and just beyond it ε is −14 + 15i along a."]}, "run_times": {"this_property": ["r²SCAN single point with independent-particle optics (8 atoms, 480 k-points, 58 empty bands, k·p interpolation between the k-points): 48 min on 4 vCPUs (AMD EPYC)."]}}